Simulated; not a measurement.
{"formula": "BaLa2MnS5", "space_group": "I4/mcm", "property": "electronic permittivity and Born charges", "method": {"name": "HSE06 perturbation theory, with the ions held, on the structure from r²SCAN, in its magnetic order", "program": "dft", "known_error": "In our tests of HSE06 on 15 magnetic insulators, beside four in which it gave no value or didn't finish, the electronic permittivity was typically 6% from the measured one, and no crystal's mean error was much over 10%, except in two compounds of Eu, whose values were 20 and 51% too high."}, "notes": ["The indices and the reflectance, at normal incidence, hold well below the gap and above the vibrations, and the polarisability is by Clausius and Mossotti's relation. A single permittivity is a mean over directions, and the single index and the reflectance follow from the mean electronic permittivity. The principal indices are listed lowest first, and the birefringence is their spread.", "Tensors have x along a and y in the plane of a and b, and a Born tensor is that of the atom at its site's listed position, with a row for each direction of the field. An element's sites are numbered in the structure's order.", "The structure's stability wasn't tested in HSE06.", "The remaining notes are on the crystal's structure and ground state.", "r²SCAN can choose the wrong magnetic order, or give one to a crystal that really has none."], "caution": "Some of these results are doubtful; see the notes after them.", "values": {"electronic_permittivity": 6.08, "refractive_index": 2.47, "principal_refractive_indices": [2.461, 2.469, 2.469], "birefringence": 0.008, "reflectance_below_the_gap": 0.179, "electronic_polarisability_Å3_per_formula_unit": 33.4, "electronic_permittivity_tensor": [[6.1, 0, 0], [0, 6.1, 0], [0, 0, 6.06]], "born_charges_e": [{"site": "Ba", "mean": 2.88, "tensor": [[2.7, 0, 0], [0, 2.7, 0], [0, 0, 3.24]]}, {"site": "La", "mean": 4.13, "tensor": [[4.45, 0.19, 0], [0.19, 4.45, 0], [0, 0, 3.48]]}, {"site": "Mn", "mean": 1.91, "tensor": [[1.44, 0, 0], [0, 1.44, 0], [0, 0, 2.85]]}, {"site": "S1", "mean": -2.81, "tensor": [[-3.28, 0.27, 0], [-0.27, -3.28, 0], [0, 0, -1.87]]}, {"site": "S2", "mean": -2.56, "tensor": [[-2.44, -0.29, -0.28], [-0.29, -2.44, -0.28], [-0.33, -0.33, -2.8]]}]}, "structure": {"cell": {"a": 8.023, "c": 13.817}, "sites": [["Ba", "4a", 0, 0, 0.25], ["La", "8h", 0.1627, 0.6627, 0], ["Mn", "4b", 0, 0.5, 0.25], ["S", "4c", 0, 0, 0], ["S", "16l", 0.1514, 0.6514, 0.3646]], "relaxed_in": "r²SCAN", "starting_structure": "a measured one from the Crystallography Open Database"}, "ground_state": {"method": "r²SCAN", "program": "dft", "energy_above_hull_meV_per_atom": 0, "magnetic_order": "antiferromagnetic"}, "notes_on_the_results": {"notes": ["The field's k-mesh was a little too coarse. So HSE06's response is corrected by half of the change that PBEsol+U shows from that mesh to a converged one, since HSE06's electronic permittivity changed by about that share in our tests. Uncorrected, the mean electronic permittivity is 5.98.", "The remaining notes are on the crystal's structure and ground state.", "Without a U, the gap in r²SCAN of a compound with moments on an open d shell can be several times too narrow."]}, "run_times": {"this_property": ["HSE06 single point (18 atoms, 16 k-points, spin-polarised): 2.3 min on 16 vCPUs (AMD EPYC).", "HSE06 DFPT permittivity and Born charges with their ground state (18 atoms, 16 k-points, spin-polarised): 19 min on 32 vCPUs (Intel Xeon).", "PBEsol+U single point, 2 runs (18 atoms, spin-polarised): 32 s (3×3×3 k-mesh) and 34 s (5×5×5 k-mesh) on 4 vCPUs.", "PBEsol+U single point with band energies, 2 runs (18 atoms, 5×5×5 k-mesh, spin-polarised): 16 s (bands at 14 k-points) and 24 s (bands at 37 k-points) on 16 vCPUs (AMD EPYC).", "PBEsol+U DFPT permittivity and Born charges with their ground state, 2 runs (18 atoms, spin-polarised): 58 s (16 k-points) and 5.5 min (75 k-points, 144-point k-mesh for the field's response in a reduced basis) on 16 vCPUs (AMD EPYC).", "Together these used 13 vCPU-hours."]}}